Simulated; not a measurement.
{"formula": "Pt3Ga2Sb", "space_group": "Cmcm", "property": "electric field gradients and quadrupole couplings", "method": {"name": "r²SCAN", "program": "dft", "known_error": "These runs use's own PAW data, which differ from the ground state's."}, "notes": ["The gradients are for atoms at rest. Vzz is the tensor's principal value of largest size. A coupling is the size of eQVzz/h, for the isotope's tabulated quadrupole moment Q (Stone, IAEA, INDC(NDS)-0833, 2021). A site's number counts its element's sites in the structure's order.", "Spin–orbit coupling is left out, which can move the gradients at and beside Pt and Sb. In our tests it moved some heavy elements' by next to nothing, and Bi's in Bi₂Se₃ by over half."], "caution": "Some of these results are doubtful; see the notes after them.", "structure": {"cell": {"a": 11.54, "b": 6.897, "c": 5.461}, "sites": [["Pt", "4a", 0, 0, 0], ["Pt", "8e", 0.321, 0, 0], ["Ga", "8g", 0.1646, 0.1754, 0.25], ["Sb", "4c", 0, 0.6691, 0.25]], "relaxed_in": "r²SCAN", "starting_structure": "a calculated one from the Alexandria database"}, "values": {"sites": {"Pt1": {"Vzz_1e21_V_per_m2": -23.2, "asymmetry": 0.75, "Vzz_axis": "towards a neighbouring Pt"}, "Pt2": {"Vzz_1e21_V_per_m2": -23.2, "asymmetry": 0.15, "Vzz_axis": "along c (towards a neighbouring Pt)"}, "Ga": {"Vzz_1e21_V_per_m2": 3.07, "asymmetry": 0.74, "isotope": "69Ga", "quadrupole_coupling_size_MHz": 12.7, "highest_NQR_line_MHz": 6.9}, "Sb": {"Vzz_1e21_V_per_m2": -3.44, "asymmetry": 0.86, "isotope": "121Sb", "quadrupole_coupling_size_MHz": 45.2, "highest_NQR_line_MHz": 12.2}}}, "ground_state": {"method": "r²SCAN", "program": "dft", "energy_above_hull_meV_per_atom": 24, "magnetic_order": "none"}, "notes_on_the_results": {"notes": ["By Löwdin's projections in the DFT code, Pt1's d orbitals hold 9.01 electrons, and dxy + dx²−y² − (dxz + dyz)/2 − dz² is +0.10, with z along the axis of Vzz; Pt2's d orbitals hold 9.02 electrons, and dxy + dx²−y² − (dxz + dyz)/2 − dz² is +0.10, with z along the axis of Vzz. These counts move charge from anions to cations, so they compare only between sites with like neighbours, and to about 0.03 electron. A positive imbalance makes Vzz more positive, but uneven p orbitals, which aren't counted, often outweigh it.", "The gradient at Pt1 and Pt2 is what is left of large parts that cancel.", "At Ga and Sb, a coarser mesh of k-points may change the gradient by up to a quarter, or by 0.04 × 10²¹ V/m² where it is small.", "We haven't compared a gradient at Pt1 and Pt2 with measurement, so the known error doesn't cover it.", "Where the asymmetry is near 1, Vzz's sign and axis say little."]}, "run_times": {"this_property": ["r²SCAN single point with electric field gradients (12 atoms, 840 k-points): 43 s on 4 vCPUs (Intel Xeon).", "r²SCAN single point with electric field gradients on a coarser k-mesh as a check (12 atoms, 420 k-points): 56 s on 4 vCPUs (Intel Xeon).", "r²SCAN single point (12 atoms, 420 k-points): 16 s on 16 vCPUs (AMD EPYC).", "Together these used 11 vCPU-minutes."]}}